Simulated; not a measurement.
{"formula": "PtAu2Zn2", "space_group": "Cmmm", "property": "plasma frequency and Fermi velocity", "method": {"name": "r²SCAN", "program": "The DFT code and BoltzTraP2 26.3.1", "known_error": "In our tests on 28 metals, its plasma frequencies missed the measured ones by 13% in the median and were mostly too high, most of all in the magnets Fe and FeSn, at 1.7 and 2.6 times the measured."}, "notes": ["BoltzTraP2 interpolated the bands from 472 irreducible k-points. The sums over the Fermi surface are at 300 K, without spin–orbit coupling. The plasma frequency is Drude's, unscreened. All electrons are taken to have one mean free path λ, which isn't calculated. Correlations that make electrons heavier are left out."], "values": {"plasma_frequency_eV": 7.15, "rms_fermi_velocity_1e5_m_per_s": 12.3, "resistivity_times_mean_free_path_1e-16_ohm_m2": 12.1, "lowest_plasma_frequency_eV": 6.53, "highest_plasma_frequency_eV": 8.01, "resistivity_times_mean_free_path_along_best_axis_1e-16_ohm_m2": 9.8, "resistivity_times_mean_free_path_along_worst_axis_1e-16_ohm_m2": 15.3}, "structure": {"cell": {"a": 3.528, "b": 15.833, "c": 2.836}, "sites": [["Pt", "2a", 0, 0, 0], ["Au", "4i", 0, 0.1822, 0], ["Zn", "4j", 0, 0.4112, 0.5]], "relaxed_in": "r²SCAN", "starting_structure": "a calculated one from the Alexandria database"}, "ground_state": {"method": "r²SCAN", "program": "dft", "energy_above_hull_meV_per_atom": 22, "magnetic_order": "none"}, "notes_on_the_results": {"notes": ["The plasma frequency is 8.01 eV along a, 6.83 along c and 6.53 along b, with a root mean square of 7.15. On their own k-mesh, these sums have 0.21 states per eV and atom at the Fermi level.", "The resistivity times λ is 9.80 × 10⁻¹⁶ Ω m² along a, 12.4 along c and 15.3 along b, with a harmonic mean of 12.1."]}, "run_times": {"this_property": ["r²SCAN single point with band energies, 3 runs (5 atoms, 576 k-points): from 16 s (bands at 176 k-points) to 23 s (bands at 472 k-points) on 4 vCPUs (AMD EPYC), summing to 57 s.", "BoltzTraP2, band interpolation and Boltzmann transport, 2 runs (5 atoms, 5 bands): 13 s (472 irreducible k-points) and 15 s (176 irreducible k-points) on 4 vCPUs (AMD EPYC).", "Together these used 5.7 vCPU-minutes."]}}